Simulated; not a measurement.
{"formula": "PrCuSb2", "space_group": "P4/nmm", "property": "electric field gradients and quadrupole couplings", "method": {"name": "r²SCAN", "program": "our DFT code", "known_error": "In our tests on 74 crystals, 83 quadrupole couplings of various elements lay typically 10% from the measured ones, and within 25% four times in five, though small ones can be far off."}, "notes": ["The gradients are for atoms at rest. Vzz is the tensor's principal value of largest size. A coupling is the size of eQVzz/h, for the isotope's tabulated quadrupole moment Q (Stone, IAEA, INDC(NDS)-0833, 2021). A site's number counts its element's sites in the structure's order.", "Spin–orbit coupling is left out, which can move the gradients at and beside Sb. In our tests it moved some heavy elements' by next to nothing, and Bi's in Bi₂Se₃ by over half.", "In our tests on five metals of lanthanides with 4f in the core, each relaxed in both codes, our DFT code's and VASP's gradients at atoms other than the lanthanide and Pt differed by up to a quarter, and small ones and their asymmetries by more.", "Any hyperfine field from the 4f moments of Pr is left out.", "The remaining notes are on the crystal's structure and ground state.", "Pr is calculated as trivalent, with its 4f electrons held in the core, so their moment and levels are left out. Its PAW file is pslibrary's, regenerated with an added f projector that was set by agreement with VASP.", "The ground state's values with spin–orbit coupling are our DFT code's without it, plus the changes that VASP finds in r²SCAN, since our DFT code can't add it with our PAW files that hold 4f electrons in the core."], "caution": "Some of these results are doubtful; see the notes after them.", "values": {"sites": {"Pr": {"Vzz_1e21_V_per_m2": null}, "Cu": {"Vzz_1e21_V_per_m2": -0.06, "asymmetry": 0.0, "Vzz_axis": "along c", "isotope": "63Cu", "quadrupole_coupling_size_MHz": 0.338, "highest_NQR_line_MHz": 0.169}, "Sb1": {"Vzz_1e21_V_per_m2": -37.9, "asymmetry": 0.0, "isotope": "121Sb", "quadrupole_coupling_size_MHz": 498, "highest_NQR_line_MHz": 149}, "Sb2": {"Vzz_1e21_V_per_m2": 2.54, "asymmetry": 0.0, "isotope": "121Sb", "quadrupole_coupling_size_MHz": 33.4, "highest_NQR_line_MHz": 10.0}}}, "structure": {"origin_choice": 2, "cell": {"a": 4.337, "c": 10.41}, "sites": [["Pr", "2c", 0.25, 0.25, 0.2525], ["Cu", "2a", 0.75, 0.25, 0], ["Sb", "2b", 0.75, 0.25, 0.5], ["Sb", "2c", 0.25, 0.25, 0.8532]], "relaxed_in": "r²SCAN", "starting_structure": "a calculated one from the Materials Project"}, "ground_state": {"method": "r²SCAN", "program": "our DFT code", "energy_above_hull_meV_per_atom": 0, "magnetic_order_without_4f_moments": "none"}, "notes_on_the_results": {"notes": ["In 10²¹ V/m², Vzz comes out as +1.19 (asymmetry 0.00) at Pr. That isn't given as a value, since the 4f electrons are frozen as a round shell, which leaves out their own gradient.", "At Cu, a coarser mesh of k-points changes the gradient by 37%.", "By Löwdin's projections, Cu's d orbitals hold 9.78 electrons, and dxy + dx²−y² − (dxz + dyz)/2 − dz² is +0.01, with z along the axis of Vzz. These counts move charge from anions to cations, so they compare only between sites with like neighbours, and to about 0.03 electron. A positive imbalance makes Vzz more positive, but uneven p orbitals, which aren't counted, often outweigh it.", "At Sb1 and Sb2, a coarser mesh of k-points may change the gradient by up to a quarter, or by 0.04 × 10²¹ V/m² where it is small."]}, "run_times": {"this_property": ["Our DFT code, r²SCAN single point with electric field gradients (8 atoms, 2,000 k-points): 15 s on 16 vCPUs (AMD EPYC).", "Our DFT code, r²SCAN single point with electric field gradients (8 atoms, 968 k-points): 22 s on 4 vCPUs (AMD EPYC).", "Our DFT code, r²SCAN single point (8 atoms, 432 k-points): 20 s on 4 vCPUs (AMD EPYC).", "Together these used 6.8 vCPU-minutes."]}}